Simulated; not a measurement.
{"formula": "Y6Sb2AsSe3", "space_group": "C2/m", "property": "Mössbauer parameters", "of": {"nucleus": "121Sb"}, "method": {"name": "r²SCAN+rVV10", "program": "dft", "known_error": "In our tests its isomer shifts missed 16 measured ones by 0.5 mm/s on average, and its quadrupole couplings missed 83 measured ones of various elements, three of them Sb's, by 10% in the median."}, "notes": ["The parameters are for atoms at rest. Velocities are for the γ ray of 37.13 keV. The coupling is eQVzz, for the ground level's tabulated quadrupole moment Q of −543 mb (Stone, IAEA, INDC(NDS)-0833, 2021).", "The isomer shift is against InSb, from the density at the nucleus by a straight line that is fitted to the measured shifts of 16 sites. In our tests that line put InSb itself at +0.47 mm/s, and not at zero. How well it ranks similar crystals hasn't been tested.", "Spin–orbit coupling is left out, which can move the gradients at and beside Sb. In our tests it moved some heavy elements' by next to nothing, and Bi's in Bi₂Se₃ by over half."], "caution": "Some of these results are doubtful; see the notes after them.", "structure": {"cell": {"a": 18.203, "b": 4.175, "c": 8.349, "beta": 102.81}, "sites": [["Y", "4i", 0.1605, 0, 0.0732], ["Y", "4i", 0.1622, 0, 0.59], ["Y", "4i", 0.4977, 0, 0.2371], ["Sb", "4i", 0.3328, 0, 0.6657], ["As", "2a", 0, 0, 0], ["Se", "2c", 0, 0, 0.5], ["Se", "4i", 0.3315, 0, 0.1646]], "relaxed_in": "r²SCAN+rVV10", "starting_structure": "a calculated one from the Alexandria database"}, "values": {"sites": {"Sb": {"isomer_shift_mm_per_s": 1.69, "quadrupole_coupling_mm_per_s": -0.76, "Vzz_1e21_V_per_m2": 1.73, "asymmetry": 0.47, "Vzz_axis": "at 61° to its shortest bond (to Y)"}}}, "ground_state": {"method": "r²SCAN+rVV10", "program": "dft", "energy_above_hull_meV_per_atom": 19, "magnetic_order": "none"}, "notes_on_the_results": {"notes": ["At Sb, a coarser mesh of k-points changes the quadrupole coupling by 0.05 mm/s.", "By Löwdin's projections, Sb's valence shell holds 1.48 s and 4.00 p electrons, of which the p orbital along the axis of Vzz holds 1.34 electrons, and the two across it 1.33 each on average. These counts move charge from anions to cations, so they compare only between sites with like neighbours, and to about 0.03 electron. In our tests an imbalance of under 0.2 electron followed the gradient poorly. In a few test crystals an s electron was worth about −19 mm/s of shift, and a p electron +1."]}, "run_times": {"this_property": ["r²SCAN+rVV10 single point with electric field gradients, 2 runs (12 atoms): 14 s (288 k-points) and 24 s (648 k-points) on 16 vCPUs (AMD EPYC).", "r²SCAN+rVV10 single point (12 atoms, 288 k-points): 17 s on 16 vCPUs (AMD EPYC).", "Together these used 15 vCPU-minutes."]}}